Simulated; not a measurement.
{"formula": "Bi3TeSe3", "space_group": "P2_1/m", "property": "band gap", "method": {"name": "HSE06, without phonons or spin–orbit coupling, but for the values that name the coupling", "program": "dft", "known_error": "In our tests HSE06 closed several narrow gaps, of up to 0.3 eV, and an optical one of 0.75 eV. A zero can also be false where the real crystal has a lower symmetry."}, "notes": ["The calculation keeps the crystal's symmetry, so it could miss a gap that needs orbitals or charges to order, or atoms to pair."], "caution": "The crystal's structure or ground state is in some doubt; see the notes after the results.", "values": {"band_gap_eV": 0.0, "band_gap_with_spin_orbit_eV": 0.0}, "structure": {"cell": {"a": 9.175, "b": 4.136, "c": 11.905, "beta": 90.42}, "sites": [["Bi", "2e", 0.1138, 0.25, 0.1387], ["Bi", "2e", 0.6458, 0.25, 0.1451], ["Bi", "2e", 0.6553, 0.25, 0.6107], ["Te", "2e", 0.6237, 0.25, 0.8776], ["Se", "2e", 0.1238, 0.25, 0.8736], ["Se", "2e", 0.1274, 0.25, 0.375], ["Se", "2e", 0.5868, 0.25, 0.3757]], "relaxed_in": "r²SCAN+rVV10", "starting_structure": "a calculated one from the Alexandria database"}, "ground_state": {"method": "r²SCAN+rVV10", "program": "dft", "energy_above_hull_meV_per_atom": 116, "band_gap_eV": 0.0, "band_gap_with_spin_orbit_eV": 0.0, "magnetic_order": "none"}, "notes_on_the_results": {"notes": ["When HSE06 is made self-consistent with spin–orbit coupling, there is still no gap.", "The remaining notes are on the crystal's structure and ground state.", "Started from a learned potential's guess instead, DFT relaxes the crystal into another form, with space group P2_1/m and 30.58 Å³ per atom, which is 13 meV per atom lower, and which the energy above the hull doesn't count."]}, "run_times": {"this_property": ["HSE06 single point with band energies (14 atoms, 48 k-points, bands at 11 k-points): 5.4 min on 32 vCPUs (Intel Xeon).", "r²SCAN+SOC single point with band energies (14 atoms, 72 k-points, with a search for the band edges over many further k-points): 38 s on 16 vCPUs (AMD EPYC).", "HSE06+SOC single point with band energies (14 atoms, 48 k-points, bands at 2 k-points): 9.6 min on 16 vCPUs (AMD EPYC).", "r²SCAN single point (14 atoms, 24 k-points): 19 s on 4 vCPUs (Intel Xeon Platinum 8488C).", "r²SCAN single point (14 atoms, 192 k-points): 17 s on 16 vCPUs (Intel Xeon).", "r²SCAN single point with band energies (14 atoms, 120 k-points, bands at 159 k-points): 3 s on one H100 GPU.", "Together these used 5.7 vCPU-hours and 3 s of an H100."]}}